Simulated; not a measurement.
{"series": "A film of a tetragonal (P4mm) perovskite-type crystal (001), 11 cation planes thick, ending in AO, at the polar bulk's lattice, between Ru(0001) electrodes", "what_changes": "the film", "about": "These values are gathered from the members' own records, and the series may have further members that aren't given here. A pair of members is compared in the methods that have both. The methods disagree on it if two put it in opposite orders, each by more than any stated margin, and it's otherwise too close to tell if one is within that margin. Signs are counted likewise. A percentage is null where the mean size is within the margin. Agreement between methods doesn't show that they're right.", "quantities": [{"quantity": "the electron barrier at the top electrode, with the polarisation pointing towards it, with HSE06's band edges, in eV", "methods_and_checks": ["Each is a shorted, periodic stack at 0 K, relaxed in r²SCAN+rVV10 in VASP from one domain, with interfaces that the learned potential PET-MAD proposed. The other methods are single points on that structure. The electrodes are strained onto the film, by amounts and in cells that can differ between members. An alloy is one ordered arrangement. A stack with an electrode of pure Fe, Co or Ni has collinear spin, and any other has no spin, even if it's magnetic. A barrier is the distance from the Fermi level to the film's band edge, extrapolated to its outermost cations along the straight line of the electrostatic potential at its middle's atoms, whose slope is the field. In a polar (001) fluorite that line is fitted with a tail from each face, which falls to 31% a plane, so its field is the one that the middle would have without the faces' distortions. The values with HSE06's edges are r²SCAN+rVV10's, moved by HSE06's shift of the edge in the film's bulk, so for one bulk their changes are r²SCAN+rVV10's own. These ideal interfaces miss our marks against measured ones, which are rough, oxidised and full of defects. Our 52 barriers with HSE06's edges are a mean of 0.6 eV (28%) off, counting three that we couldn't calculate as wholly wrong, and their changes between electrodes 0.47 eV (94%), with 71% of signs right. In GaN the Fermi level always came out too near the valence band, by up to 1.2 eV. In our own tests, HSE06 in the whole stack differed from its edges alone by a mean of 0.15 eV, and by up to 0.7 (25%). An electrode twice as thick moved two stacks' barriers by up to 0.07 eV (3%), and Quantum ESPRESSO matched VASP's PBEsol barriers to a mean of 0.01 eV (under 1%). Faces of nearly the same energy can have very different barriers, and the search can miss a lower one. Between HfO₂, Hf₀.₅Zr₀.₅O₂ and ZrO₂ on one electrode, beyond the usual shift between those films, 30% of the barriers differed by over 0.25 eV (14% of their mean), and the worst by 2.5 eV, which can reverse the change on switching. So such a difference may come from the face that was found, and not from the film or electrode."], "members": [{"member": "BaTiO₃", "note": "Its cell has 94 Å², with an electrode strained by up to 2%. ", "HSE06's edges on r²SCAN+rVV10's line-up": 1.11}, {"member": "PbTiO₃", "note": "Its cell has 75 Å², with an electrode strained by up to 2%. It has doubts on the k-mesh and a band edge that may pin a lower method. ", "HSE06's edges on r²SCAN+rVV10's line-up": 1.55}, {"member": "PbZr₀.₅Ti₀.₅O₃", "note": "Its cell has 95 Å², with an electrode strained by up to 2%. ", "HSE06's edges on r²SCAN+rVV10's line-up": 1.75}]}, {"quantity": "the electron barrier at the top electrode, with the polarisation pointing towards it, in eV", "methods_and_checks": ["Each is a shorted, periodic stack at 0 K, relaxed in r²SCAN+rVV10 in VASP from one domain, with interfaces that the learned potential PET-MAD proposed. The other methods are single points on that structure. The electrodes are strained onto the film, by amounts and in cells that can differ between members. An alloy is one ordered arrangement. A stack with an electrode of pure Fe, Co or Ni has collinear spin, and any other has no spin, even if it's magnetic. A barrier is the distance from the Fermi level to the film's band edge, extrapolated to its outermost cations along the straight line of the electrostatic potential at its middle's atoms, whose slope is the field. In a polar (001) fluorite that line is fitted with a tail from each face, which falls to 31% a plane, so its field is the one that the middle would have without the faces' distortions. These ideal interfaces miss our marks against measured ones, which are rough, oxidised and full of defects. Our 52 barriers with HSE06's edges are a mean of 0.6 eV (28%) off, counting three that we couldn't calculate as wholly wrong, and their changes between electrodes 0.47 eV (94%), with 71% of signs right. In GaN the Fermi level always came out too near the valence band, by up to 1.2 eV. In our own tests, HSE06 in the whole stack differed from its edges alone by a mean of 0.15 eV, and by up to 0.7 (25%). An electrode twice as thick moved two stacks' barriers by up to 0.07 eV (3%), and Quantum ESPRESSO matched VASP's PBEsol barriers to a mean of 0.01 eV (under 1%). Faces of nearly the same energy can have very different barriers, and the search can miss a lower one. Between HfO₂, Hf₀.₅Zr₀.₅O₂ and ZrO₂ on one electrode, beyond the usual shift between those films, 30% of the barriers differed by over 0.25 eV (14% of their mean), and the worst by 2.5 eV, which can reverse the change on switching. So such a difference may come from the face that was found, and not from the film or electrode."], "members": [{"member": "BaTiO₃", "note": "Its cell has 94 Å², with an electrode strained by up to 2%. ", "r²SCAN+rVV10": 0.72, "PBEsol": 0.58, "LDA": 0.47, "RPBE": 0.6, "TASK": 0.79}, {"member": "PbTiO₃", "note": "Its cell has 75 Å², with an electrode strained by up to 2%. It has doubts on the k-mesh and a band edge that may pin a lower method. ", "r²SCAN+rVV10": 1.03, "PBEsol": 0.87, "LDA": 0.8, "RPBE": 0.89, "TASK": 1.15}, {"member": "PbZr₀.₅Ti₀.₅O₃", "note": "Its cell has 95 Å², with an electrode strained by up to 2%. ", "r²SCAN+rVV10": 1.44, "PBEsol": 1.22, "LDA": 1.16, "RPBE": 1.25, "TASK": 1.64}], "agreement": {"margin": 0.05, "all methods": {"on_each_member's_sign": {"agree": 3, "disagree": 0}, "on_each_pair's_order": {"agree": 3, "disagree": 0}}, "PBEsol against r²SCAN+rVV10": {"on_each_member's_sign": {"agree": 3, "disagree": 0}, "on_each_pair's_order": {"agree": 3, "disagree": 0}, "mean_difference": -0.173, "mean_absolute_difference_as_percent_of_the_mean_size": 16.3, "mean_absolute_difference_in_changes_between_members_as_percent_of_their_mean_size": 11.1}, "LDA against r²SCAN+rVV10": {"on_each_member's_sign": {"agree": 3, "disagree": 0}, "on_each_pair's_order": {"agree": 3, "disagree": 0}, "mean_difference": -0.253, "mean_absolute_difference_as_percent_of_the_mean_size": 23.8, "mean_absolute_difference_in_changes_between_members_as_percent_of_their_mean_size": 6.9}, "RPBE against r²SCAN+rVV10": {"on_each_member's_sign": {"agree": 3, "disagree": 0}, "on_each_pair's_order": {"agree": 3, "disagree": 0}, "mean_difference": -0.15, "mean_absolute_difference_as_percent_of_the_mean_size": 14.1, "mean_absolute_difference_in_changes_between_members_as_percent_of_their_mean_size": 9.7}, "TASK against r²SCAN+rVV10": {"on_each_member's_sign": {"agree": 3, "disagree": 0}, "on_each_pair's_order": {"agree": 3, "disagree": 0}, "mean_difference": 0.13, "mean_absolute_difference_as_percent_of_the_mean_size": 12.2, "mean_absolute_difference_in_changes_between_members_as_percent_of_their_mean_size": 18.1}}}, {"quantity": "the electron barrier at the top electrode, with the polarisation pointing away from it, with HSE06's band edges, in eV", "methods_and_checks": ["Each is a shorted, periodic stack at 0 K, relaxed in r²SCAN+rVV10 in VASP from one domain, with interfaces that the learned potential PET-MAD proposed. The other methods are single points on that structure. The electrodes are strained onto the film, by amounts and in cells that can differ between members. An alloy is one ordered arrangement. A stack with an electrode of pure Fe, Co or Ni has collinear spin, and any other has no spin, even if it's magnetic. A barrier is the distance from the Fermi level to the film's band edge, extrapolated to its outermost cations along the straight line of the electrostatic potential at its middle's atoms, whose slope is the field. In a polar (001) fluorite that line is fitted with a tail from each face, which falls to 31% a plane, so its field is the one that the middle would have without the faces' distortions. The values with HSE06's edges are r²SCAN+rVV10's, moved by HSE06's shift of the edge in the film's bulk, so for one bulk their changes are r²SCAN+rVV10's own. These ideal interfaces miss our marks against measured ones, which are rough, oxidised and full of defects. Our 52 barriers with HSE06's edges are a mean of 0.6 eV (28%) off, counting three that we couldn't calculate as wholly wrong, and their changes between electrodes 0.47 eV (94%), with 71% of signs right. In GaN the Fermi level always came out too near the valence band, by up to 1.2 eV. In our own tests, HSE06 in the whole stack differed from its edges alone by a mean of 0.15 eV, and by up to 0.7 (25%). An electrode twice as thick moved two stacks' barriers by up to 0.07 eV (3%), and Quantum ESPRESSO matched VASP's PBEsol barriers to a mean of 0.01 eV (under 1%). Faces of nearly the same energy can have very different barriers, and the search can miss a lower one. Between HfO₂, Hf₀.₅Zr₀.₅O₂ and ZrO₂ on one electrode, beyond the usual shift between those films, 30% of the barriers differed by over 0.25 eV (14% of their mean), and the worst by 2.5 eV, which can reverse the change on switching. So such a difference may come from the face that was found, and not from the film or electrode."], "members": [{"member": "BaTiO₃", "note": "Its cell has 94 Å², with an electrode strained by up to 2%. ", "HSE06's edges on r²SCAN+rVV10's line-up": 0.93}, {"member": "PbTiO₃", "note": "Its cell has 75 Å², with an electrode strained by up to 2%. It has doubts on the k-mesh and a band edge that may pin a lower method. ", "HSE06's edges on r²SCAN+rVV10's line-up": 0.86}, {"member": "PbZr₀.₅Ti₀.₅O₃", "note": "Its cell has 95 Å², with an electrode strained by up to 2%. ", "HSE06's edges on r²SCAN+rVV10's line-up": 1.08}]}, {"quantity": "the electron barrier at the top electrode, with the polarisation pointing away from it, in eV", "methods_and_checks": ["Each is a shorted, periodic stack at 0 K, relaxed in r²SCAN+rVV10 in VASP from one domain, with interfaces that the learned potential PET-MAD proposed. The other methods are single points on that structure. The electrodes are strained onto the film, by amounts and in cells that can differ between members. An alloy is one ordered arrangement. A stack with an electrode of pure Fe, Co or Ni has collinear spin, and any other has no spin, even if it's magnetic. A barrier is the distance from the Fermi level to the film's band edge, extrapolated to its outermost cations along the straight line of the electrostatic potential at its middle's atoms, whose slope is the field. In a polar (001) fluorite that line is fitted with a tail from each face, which falls to 31% a plane, so its field is the one that the middle would have without the faces' distortions. These ideal interfaces miss our marks against measured ones, which are rough, oxidised and full of defects. Our 52 barriers with HSE06's edges are a mean of 0.6 eV (28%) off, counting three that we couldn't calculate as wholly wrong, and their changes between electrodes 0.47 eV (94%), with 71% of signs right. In GaN the Fermi level always came out too near the valence band, by up to 1.2 eV. In our own tests, HSE06 in the whole stack differed from its edges alone by a mean of 0.15 eV, and by up to 0.7 (25%). An electrode twice as thick moved two stacks' barriers by up to 0.07 eV (3%), and Quantum ESPRESSO matched VASP's PBEsol barriers to a mean of 0.01 eV (under 1%). Faces of nearly the same energy can have very different barriers, and the search can miss a lower one. Between HfO₂, Hf₀.₅Zr₀.₅O₂ and ZrO₂ on one electrode, beyond the usual shift between those films, 30% of the barriers differed by over 0.25 eV (14% of their mean), and the worst by 2.5 eV, which can reverse the change on switching. So such a difference may come from the face that was found, and not from the film or electrode."], "members": [{"member": "BaTiO₃", "note": "Its cell has 94 Å², with an electrode strained by up to 2%. ", "r²SCAN+rVV10": 0.54, "PBEsol": 0.44, "LDA": 0.37, "RPBE": 0.5, "TASK": 0.66}, {"member": "PbTiO₃", "note": "Its cell has 75 Å², with an electrode strained by up to 2%. It has doubts on the k-mesh and a band edge that may pin a lower method. ", "r²SCAN+rVV10": 0.34, "PBEsol": 0.26, "LDA": 0.21, "RPBE": 0.28, "TASK": 0.44}, {"member": "PbZr₀.₅Ti₀.₅O₃", "note": "Its cell has 95 Å², with an electrode strained by up to 2%. ", "r²SCAN+rVV10": 0.78, "PBEsol": 0.65, "LDA": 0.6, "RPBE": 0.67, "TASK": 0.93}], "agreement": {"margin": 0.05, "all methods": {"on_each_member's_sign": {"agree": 3, "disagree": 0}, "on_each_pair's_order": {"agree": 3, "disagree": 0}}, "PBEsol against r²SCAN+rVV10": {"on_each_member's_sign": {"agree": 3, "disagree": 0}, "on_each_pair's_order": {"agree": 3, "disagree": 0}, "mean_difference": -0.103, "mean_absolute_difference_as_percent_of_the_mean_size": 18.7, "mean_absolute_difference_in_changes_between_members_as_percent_of_their_mean_size": 11.4}, "LDA against r²SCAN+rVV10": {"on_each_member's_sign": {"agree": 3, "disagree": 0}, "on_each_pair's_order": {"agree": 3, "disagree": 0}, "mean_difference": -0.16, "mean_absolute_difference_as_percent_of_the_mean_size": 28.9, "mean_absolute_difference_in_changes_between_members_as_percent_of_their_mean_size": 11.4}, "RPBE against r²SCAN+rVV10": {"on_each_member's_sign": {"agree": 3, "disagree": 0}, "on_each_pair's_order": {"agree": 3, "disagree": 0}, "mean_difference": -0.07, "mean_absolute_difference_as_percent_of_the_mean_size": 12.7, "mean_absolute_difference_in_changes_between_members_as_percent_of_their_mean_size": 15.9}, "TASK against r²SCAN+rVV10": {"on_each_member's_sign": {"agree": 3, "disagree": 0}, "on_each_pair's_order": {"agree": 3, "disagree": 0}, "mean_difference": 0.123, "mean_absolute_difference_as_percent_of_the_mean_size": 22.3, "mean_absolute_difference_in_changes_between_members_as_percent_of_their_mean_size": 11.4}}}, {"quantity": "the upward polarisation in the film's middle, as a share of the bulk's at the same strain, after relaxing from the upward state", "methods_and_checks": ["Each is a shorted, periodic stack at 0 K, relaxed in r²SCAN+rVV10 in VASP from one domain, with interfaces that the learned potential PET-MAD proposed. The other methods are single points on that structure. The electrodes are strained onto the film, by amounts and in cells that can differ between members. An alloy is one ordered arrangement. A stack with an electrode of pure Fe, Co or Ni has collinear spin, and any other has no spin, even if it's magnetic. The barriers' changes on switching also miss our mark. Eight are a mean of 0.7 eV (130%) from measured ones, which is worse than guessing no change. SrRuO₃'s screening length on BaTiO₃ is 2.1 and 3.4 times two measured ones. An electrode twice as thick moved two stacks' changes by 0.05 eV (14 and 10%). Faces of nearly the same energy can have very different barriers, and the search can miss a lower one. Between HfO₂, Hf₀.₅Zr₀.₅O₂ and ZrO₂ on one electrode, beyond the usual shift between those films, 30% of the barriers differed by over 0.25 eV (14% of their mean), and the worst by 2.5 eV, which can reverse the change on switching. So such a difference may come from the face that was found, and not from the film or electrode."], "members": [{"member": "BaTiO₃", "note": "Its cell has 94 Å², with an electrode strained by up to 2%. ", "r²SCAN+rVV10": 1.04}, {"member": "PbTiO₃", "note": "Its cell has 75 Å², with an electrode strained by up to 2%. It has doubts on the k-mesh and a band edge that may pin a lower method. ", "r²SCAN+rVV10": 1.13}, {"member": "PbZr₀.₅Ti₀.₅O₃", "note": "Its cell has 95 Å², with an electrode strained by up to 2%. ", "r²SCAN+rVV10": 1.09}]}, {"quantity": "the top electrode's electron barrier with the polarisation pointing away from it, less that with it pointing towards it, in eV", "methods_and_checks": ["Each is a shorted, periodic stack at 0 K, relaxed in r²SCAN+rVV10 in VASP from one domain, with interfaces that the learned potential PET-MAD proposed. The other methods are single points on that structure. The electrodes are strained onto the film, by amounts and in cells that can differ between members. An alloy is one ordered arrangement. A stack with an electrode of pure Fe, Co or Ni has collinear spin, and any other has no spin, even if it's magnetic. A barrier is the distance from the Fermi level to the film's band edge, extrapolated to its outermost cations along the straight line of the electrostatic potential at its middle's atoms, whose slope is the field. In a polar (001) fluorite that line is fitted with a tail from each face, which falls to 31% a plane, so its field is the one that the middle would have without the faces' distortions. A cubic electrode on a perovskite starts from one registry in both polarities, and otherwise each polarity has its own lowest interfaces. A change in their bonding can outweigh the imperfect screening, and reverse the sign. The barriers' changes on switching also miss our mark. Eight are a mean of 0.7 eV (130%) from measured ones, which is worse than guessing no change. SrRuO₃'s screening length on BaTiO₃ is 2.1 and 3.4 times two measured ones. An electrode twice as thick moved two stacks' changes by 0.05 eV (14 and 10%). Faces of nearly the same energy can have very different barriers, and the search can miss a lower one. Between HfO₂, Hf₀.₅Zr₀.₅O₂ and ZrO₂ on one electrode, beyond the usual shift between those films, 30% of the barriers differed by over 0.25 eV (14% of their mean), and the worst by 2.5 eV, which can reverse the change on switching. So such a difference may come from the face that was found, and not from the film or electrode."], "members": [{"member": "BaTiO₃", "note": "Its cell has 94 Å², with an electrode strained by up to 2%. ", "r²SCAN+rVV10": -0.18, "PBEsol": -0.14, "LDA": -0.11, "RPBE": -0.1, "TASK": -0.13}, {"member": "PbTiO₃", "note": "Its cell has 75 Å², with an electrode strained by up to 2%. It has doubts on the k-mesh and a band edge that may pin a lower method. ", "r²SCAN+rVV10": -0.69, "PBEsol": -0.6, "LDA": -0.59, "RPBE": -0.61, "TASK": -0.71}, {"member": "PbZr₀.₅Ti₀.₅O₃", "note": "Its cell has 95 Å², with an electrode strained by up to 2%. ", "r²SCAN+rVV10": -0.66, "PBEsol": -0.57, "LDA": -0.56, "RPBE": -0.58, "TASK": -0.71}], "agreement": {"margin": 0.05, "all methods": {"on_each_member's_sign": {"agree": 3, "disagree": 0}, "on_each_pair's_order": {"agree": 2, "disagree": 0, "too_close_to_tell": 1}}, "PBEsol against r²SCAN+rVV10": {"on_each_member's_sign": {"agree": 3, "disagree": 0}, "on_each_pair's_order": {"agree": 2, "disagree": 0, "too_close_to_tell": 1}, "mean_difference": 0.0733, "mean_absolute_difference_as_percent_of_the_mean_size": 14.4, "mean_absolute_difference_in_changes_between_members_as_percent_of_their_mean_size": 9.8}, "LDA against r²SCAN+rVV10": {"on_each_member's_sign": {"agree": 3, "disagree": 0}, "on_each_pair's_order": {"agree": 2, "disagree": 0, "too_close_to_tell": 1}, "mean_difference": 0.09, "mean_absolute_difference_as_percent_of_the_mean_size": 17.6, "mean_absolute_difference_in_changes_between_members_as_percent_of_their_mean_size": 5.9}, "RPBE against r²SCAN+rVV10": {"on_each_member's_sign": {"agree": 3, "disagree": 0}, "on_each_pair's_order": {"agree": 2, "disagree": 0, "too_close_to_tell": 1}, "mean_difference": 0.08, "mean_absolute_difference_as_percent_of_the_mean_size": 15.7, "mean_absolute_difference_in_changes_between_members_as_percent_of_their_mean_size": 0.0}, "TASK against r²SCAN+rVV10": {"on_each_member's_sign": {"agree": 3, "disagree": 0}, "on_each_pair's_order": {"agree": 2, "disagree": 0, "too_close_to_tell": 1}, "mean_difference": -0.00667, "mean_absolute_difference_as_percent_of_the_mean_size": 7.8, "mean_absolute_difference_in_changes_between_members_as_percent_of_their_mean_size": 19.6}}}, {"quantity": "the top electrode's effective screening length, in Å", "methods_and_checks": ["Each is a shorted, periodic stack at 0 K, relaxed in r²SCAN+rVV10 in VASP from one domain, with interfaces that the learned potential PET-MAD proposed. The other methods are single points on that structure. The electrodes are strained onto the film, by amounts and in cells that can differ between members. An alloy is one ordered arrangement. A stack with an electrode of pure Fe, Co or Ni has collinear spin, and any other has no spin, even if it's magnetic. A barrier is the distance from the Fermi level to the film's band edge, extrapolated to its outermost cations along the straight line of the electrostatic potential at its middle's atoms, whose slope is the field. In a polar (001) fluorite that line is fitted with a tail from each face, which falls to 31% a plane, so its field is the one that the middle would have without the faces' distortions. The effective screening length is ε₀ times the barrier's change on switching, over the displacement field's. A cubic electrode on a perovskite starts from one registry in both polarities, and otherwise each polarity has its own lowest interfaces. A change in their bonding can outweigh the imperfect screening, and reverse the sign. The barriers' changes on switching also miss our mark. Eight are a mean of 0.7 eV (130%) from measured ones, which is worse than guessing no change. SrRuO₃'s screening length on BaTiO₃ is 2.1 and 3.4 times two measured ones. An electrode twice as thick moved two stacks' changes by 0.05 eV (14 and 10%). Faces of nearly the same energy can have very different barriers, and the search can miss a lower one. Between HfO₂, Hf₀.₅Zr₀.₅O₂ and ZrO₂ on one electrode, beyond the usual shift between those films, 30% of the barriers differed by over 0.25 eV (14% of their mean), and the worst by 2.5 eV, which can reverse the change on switching. So such a difference may come from the face that was found, and not from the film or electrode."], "members": [{"member": "BaTiO₃", "note": "Its cell has 94 Å², with an electrode strained by up to 2%. ", "r²SCAN+rVV10": -0.022}, {"member": "PbTiO₃", "note": "Its cell has 75 Å², with an electrode strained by up to 2%. It has doubts on the k-mesh and a band edge that may pin a lower method. ", "r²SCAN+rVV10": -0.029}, {"member": "PbZr₀.₅Ti₀.₅O₃", "note": "Its cell has 95 Å², with an electrode strained by up to 2%. ", "r²SCAN+rVV10": -0.031}]}, {"quantity": "the field along the polarisation, in MV/cm", "methods_and_checks": ["Each is a shorted, periodic stack at 0 K, relaxed in r²SCAN+rVV10 in VASP from one domain, with interfaces that the learned potential PET-MAD proposed. The other methods are single points on that structure. The electrodes are strained onto the film, by amounts and in cells that can differ between members. An alloy is one ordered arrangement. A stack with an electrode of pure Fe, Co or Ni has collinear spin, and any other has no spin, even if it's magnetic. A barrier is the distance from the Fermi level to the film's band edge, extrapolated to its outermost cations along the straight line of the electrostatic potential at its middle's atoms, whose slope is the field. In a polar (001) fluorite that line is fitted with a tail from each face, which falls to 31% a plane, so its field is the one that the middle would have without the faces' distortions. A cubic electrode on a perovskite starts from one registry in both polarities, and otherwise each polarity has its own lowest interfaces. A change in their bonding can outweigh the imperfect screening, and reverse the sign. The barriers' changes on switching also miss our mark. Eight are a mean of 0.7 eV (130%) from measured ones, which is worse than guessing no change. SrRuO₃'s screening length on BaTiO₃ is 2.1 and 3.4 times two measured ones. An electrode twice as thick moved two stacks' changes by 0.05 eV (14 and 10%). Faces of nearly the same energy can have very different barriers, and the search can miss a lower one. Between HfO₂, Hf₀.₅Zr₀.₅O₂ and ZrO₂ on one electrode, beyond the usual shift between those films, 30% of the barriers differed by over 0.25 eV (14% of their mean), and the worst by 2.5 eV, which can reverse the change on switching. So such a difference may come from the face that was found, and not from the film or electrode."], "members": [{"member": "BaTiO₃", "note": "Its cell has 94 Å², with an electrode strained by up to 2%. ", "r²SCAN+rVV10": 0.88, "PBEsol": 0.69, "LDA": 0.52, "RPBE": 0.51, "TASK": 0.63}, {"member": "PbTiO₃", "note": "Its cell has 75 Å², with an electrode strained by up to 2%. It has doubts on the k-mesh and a band edge that may pin a lower method. ", "r²SCAN+rVV10": 3.2, "PBEsol": 2.81, "LDA": 2.73, "RPBE": 2.82, "TASK": 3.32}, {"member": "PbZr₀.₅Ti₀.₅O₃", "note": "Its cell has 95 Å², with an electrode strained by up to 2%. ", "r²SCAN+rVV10": 3.06, "PBEsol": 2.65, "LDA": 2.58, "RPBE": 2.66, "TASK": 3.28}], "agreement": {"margin": 0.3, "all methods": {"on_each_member's_sign": {"agree": 3, "disagree": 0}, "on_each_pair's_order": {"agree": 2, "disagree": 0, "too_close_to_tell": 1}}, "PBEsol against r²SCAN+rVV10": {"on_each_member's_sign": {"agree": 3, "disagree": 0}, "on_each_pair's_order": {"agree": 2, "disagree": 0, "too_close_to_tell": 1}, "mean_difference": -0.33, "mean_absolute_difference_as_percent_of_the_mean_size": 13.9, "mean_absolute_difference_in_changes_between_members_as_percent_of_their_mean_size": 9.5}, "LDA against r²SCAN+rVV10": {"on_each_member's_sign": {"agree": 3, "disagree": 0}, "on_each_pair's_order": {"agree": 2, "disagree": 0, "too_close_to_tell": 1}, "mean_difference": -0.437, "mean_absolute_difference_as_percent_of_the_mean_size": 18.3, "mean_absolute_difference_in_changes_between_members_as_percent_of_their_mean_size": 5.2}, "RPBE against r²SCAN+rVV10": {"on_each_member's_sign": {"agree": 3, "disagree": 0}, "on_each_pair's_order": {"agree": 2, "disagree": 0, "too_close_to_tell": 1}, "mean_difference": -0.383, "mean_absolute_difference_as_percent_of_the_mean_size": 16.1, "mean_absolute_difference_in_changes_between_members_as_percent_of_their_mean_size": 1.3}, "TASK against r²SCAN+rVV10": {"on_each_member's_sign": {"agree": 3, "disagree": 0}, "on_each_pair's_order": {"agree": 2, "disagree": 0, "too_close_to_tell": 1}, "mean_difference": 0.03, "mean_absolute_difference_as_percent_of_the_mean_size": 8.3, "mean_absolute_difference_in_changes_between_members_as_percent_of_their_mean_size": 20.3}}}]}